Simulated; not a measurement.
{"material": "amorphous SiO₂/largely crystalline HfO₂ with an oxide layer of 75% La and 25% Sn", "family": "dipole layers between amorphous silica and largely crystalline hafnia", "design": {"dopant": "Sn", "codopant": "La", "share": 75}, "added_cations_1e14_per_cm2": {"La": 5.44, "Sn": 1.81}, "method": "Learned potentials made this structure. NEP89 quenched the two films, and PET-MAD relaxed them, and then, with every mass set to 25 u, melted the middle of the stack at 5000 K, held it at 3200 K for 4.5 ps, cooled it to 1400 K in 9 ps and then to 100 K, and relaxed it. r²SCAN at 500 eV (PAW, Γ point, dipole correction) then relaxed it for up to 12 steps, towards 0.12 eV/Å. Atoms tagged 0 stayed where the potentials put them, and those tagged 2 moved as one body. The undoped stacks' and crystalline oxides' values were calculated beforehand in the DFT code, with the same PAW files. A threshold shift is the vacuum step of a blank, which is the same stack with a layer of HfO₂, less this stack's.", "check_against_measurements": "This method missed its check: for six elements, differences between mean shifts were 0.32 V off, where 0.25 was allowed and predicting no change gives 0.44. That supports a large change's direction, and not its size. The other quantities are unchecked. No measured shift was compared for Sn.", "limits": "There is no silicon channel, gate metal or fixed charge, and the layer was put at the interface by hand. The potentials have no explicit long-range electrostatics. PET-MAD's energies favour large dipoles more than r²SCAN's do, so it probably exaggerates differences between layers. The slab's free faces can set its gap. The melt's height is fixed by an assumed volume for each oxide, which the added thickness mostly repeats.", "note": "This is one small glass. Its step scatters from glass to glass by 0.6 to 1.2 V, depending on the layer, so only the mean of many is a prediction. A state's shares are as the DFT code divides it among the atoms, and another division would give other shares.", "zero_of_the_shifts": "The blank only adds HfO₂ to HfO₂, which should shift nothing, yet its vacuum step lies 0.26 ± 0.05 V from that of the stack with no layer, for an unknown cause. So the zero of these shifts is unsure by about that much, and those from the blank were mostly more negative than the measured ones.", "threshold_shift_of_all_cells_V": {"mean": -0.511, "standard_error": 0.065, "cells": 123, "mean_from_the_stack_with_no_layer": -0.237}, "r2SCAN": {"vacuum_step_hafnia_less_silica_eV": -0.162, "slab_gap_eV": 1.374, "highest_filled_state_shares": {"O": 0.94, "Si": 0.0, "Hf": 0.05, "La": 0.01, "Sn": 0.0}, "lowest_empty_state_shares": {"O": 0.54, "Si": 0.05, "Hf": 0.0, "La": 0.01, "Sn": 0.4}, "threshold_shift_V": -1.233, "largest_force_left_eV_per_angstrom": 1.935, "dopants": {"La": {"effective_coordination_number": 5.58, "oxygen_bond_angstrom": 2.428, "share_of_its_oxygens_on_Si": 0.43, "share_of_its_oxygens_on_Hf": 0.7}, "Sn": {"effective_coordination_number": 4.4, "oxygen_bond_angstrom": 2.032, "share_of_its_oxygens_on_Si": 0.6, "share_of_its_oxygens_on_Hf": 0.2}}, "Si_O_Si_bridges": 40, "oxygens_on_one_Si": 16, "O_O_bonds": 0}, "structure_from_the_learned_potentials": {"cell_angstrom": [10.5, 10.5, 30.0], "elements": "O O Si O Si O O O O O Si Si O O O O O O O Si O O Si O O O O O Si O O O O Si O Si O Si O O Si O O O Si O O O Si O Si Si Si Si Si O O O O O O O O O Si Si Si Si O Si O Si O O O Hf O O O O O O O Hf Hf O O O O O Hf Hf O O O O O O Hf Hf O O Hf O Hf O O Hf Hf O Hf Hf O O Hf O Hf O O Hf O O O O O O Hf O Hf O O Hf O O O Hf O Hf Hf O O Hf Hf O O O La O La O O O La O O Sn O Sn La O La O La O O", "tags": "111011001000011111000100110010101011101010011011010000000011000001111111212212121112222111212211112111111221122112221222212122221122111211222112111111111111111111111", "positions_angstrom": [[0.745, 5.627, 12.069], [10.354, 7.848, 12.829], [1.315, 0.664, 9.496], [2.556, 7.418, 8.908], [1.359, 4.5, 11.079], [8.412, 3.915, 12.526], [2.048, 0.667, 8.081], [3.734, 3.728, 6.148], [1.19, 9.626, 10.028], [0.396, 8.59, 7.864], [4.088, 7.032, 8.558], [5.14, 9.681, 7.029], [4.251, 5.845, 7.471], [2.35, 1.257, 10.57], [3.974, 9.615, 11.077], [8.644, 1.818, 11.11], [0.278, 7.283, 10.142], [10.163, 5.856, 15.689], [7.866, 5.01, 7.759], [4.957, 4.532, 6.832], [5.914, 10.472, 8.231], [10.39, 1.398, 9.281], [1.022, 4.642, 8.722], [4.654, 8.32, 7.768], [8.287, 10.453, 9.358], [6.423, 8.98, 10.429], [7.579, 8.41, 8.06], [7.849, 2.363, 8.498], [8.17, 2.303, 12.604], [9.134, 9.117, 5.987], [2.248, 3.628, 12.04], [1.551, 3.405, 7.81], [7.346, 4.26, 10.099], [1.189, 8.236, 9.212], [8.982, 1.509, 13.763], [10.24, 6.855, 11.61], [5.194, 7.696, 12.46], [7.139, 3.821, 8.578], [0.918, 3.418, 17.564], [9.204, 5.132, 5.616], [1.995, 2.793, 16.492], [6.347, 9.361, 5.954], [3.873, 10.435, 6.356], [2.242, 5.037, 9.761], [5.04, 8.368, 11.034], [7.524, 7.031, 5.873], [6.374, 5.493, 11.981], [0.105, 4.125, 9.987], [2.306, 0.413, 6.498], [2.227, 0.014, 12.951], [7.704, 5.474, 6.21], [7.001, 9.549, 9.054], [0.225, 5.644, 6.004], [2.143, 3.384, 6.268], [7.676, 8.526, 6.434], [5.615, 3.677, 8.049], [6.231, 4.824, 5.804], [2.024, 1.841, 5.764], [4.761, 7.067, 10.017], [3.336, 7.786, 14.388], [0.423, 7.21, 5.548], [0.58, 5.734, 7.597], [1.295, 9.807, 5.832], [1.266, 4.502, 5.439], [0.193, 8.676, 6.272], [5.595, 6.271, 13.186], [7.781, 4.981, 11.481], [8.781, 1.463, 9.558], [8.774, 6.237, 11.346], [4.141, 8.904, 15.167], [3.668, 8.457, 20.31], [3.193, 0.434, 11.758], [9.121, 6.884, 22.726], [1.947, 8.777, 18.204], [7.371, 9.636, 24.5], [5.624, 8.347, 24.12], [4.959, 8.261, 16.447], [2.126, 4.364, 22.537], [8.219, 9.386, 13.519], [3.875, 1.954, 24.559], [9.309, 5.433, 18.703], [7.724, 7.264, 17.24], [6.238, 1.602, 15.776], [9.128, 3.105, 24.125], [0.373, 0.52, 23.026], [5.629, 4.355, 22.54], [0.377, 1.954, 24.553], [4.074, 0.47, 20.82], [0.203, 0.417, 20.788], [7.667, 9.913, 16.036], [9.122, 8.348, 24.119], [8.981, 9.318, 20.409], [3.868, 9.638, 24.494], [7.372, 7.196, 24.547], [5.895, 7.952, 19.084], [6.612, 6.563, 14.374], [5.916, 2.56, 19.229], [5.432, 10.49, 18.514], [7.373, 5.765, 23.02], [7.056, 0.277, 14.284], [8.064, 9.763, 18.673], [1.464, 1.402, 15.843], [4.113, 1.558, 18.972], [0.327, 5.585, 21.018], [1.926, 9.446, 20.159], [3.87, 7.198, 24.546], [3.873, 4.393, 24.492], [2.132, 4.613, 20.486], [0.31, 1.674, 19.207], [0.369, 9.639, 24.491], [3.872, 5.767, 23.02], [6.64, 8.929, 17.403], [7.93, 7.671, 20.531], [7.377, 1.952, 24.561], [3.874, 0.52, 23.032], [0.375, 4.394, 24.488], [5.441, 4.202, 20.293], [5.627, 9.606, 22.542], [2.124, 6.886, 22.722], [5.628, 3.102, 24.127], [2.126, 1.634, 22.738], [0.689, 3.199, 20.463], [5.623, 6.88, 22.73], [3.927, 5.567, 20.918], [2.121, 9.61, 22.536], [9.125, 4.359, 22.537], [2.126, 3.106, 24.122], [5.626, 1.631, 22.745], [1.245, 10.063, 16.789], [0.188, 9.118, 15.468], [9.124, 1.634, 22.741], [7.375, 0.517, 23.033], [0.27, 8.426, 20.283], [7.28, 0.06, 20.99], [4.335, 5.217, 13.348], [2.122, 8.35, 24.116], [7.416, 4.994, 20.715], [5.504, 9.512, 20.401], [0.372, 5.769, 23.015], [7.378, 4.392, 24.495], [9.117, 9.609, 22.54], [9.386, 4.286, 20.406], [7.417, 6.447, 19.052], [0.374, 7.198, 24.542], [5.7, 5.378, 18.748], [8.969, 2.611, 19.313], [8.641, 7.503, 14.924], [3.429, 2.358, 17.229], [0.016, 10.173, 13.458], [1.817, 5.739, 18.938], [2.237, 6.236, 16.556], [2.48, 3.667, 15.237], [4.043, 1.568, 14.824], [6.664, 1.839, 12.921], [5.189, 9.892, 14.326], [4.346, 3.608, 11.632], [3.159, 10.026, 15.859], [0.528, 5.519, 17.407], [7.589, 1.455, 17.732], [10.175, 0.579, 17.692], [3.676, 7.078, 18.252], [4.15, 1.588, 12.385], [2.158, 5.857, 14.337], [2.146, 0.735, 18.949], [3.567, 3.213, 20.026]]}, "structure_after_r2SCAN": {"cell_angstrom": [10.5, 10.5, 30.0], "elements": "O O Si O Si O O O O O Si Si O O O O O O O Si O O Si O O O O O Si O O O O Si O Si O Si O O Si O O O Si O O O Si O Si Si Si Si Si O O O O O O O O O Si Si Si Si O Si O Si O O O Hf O O O O O O O Hf Hf O O O O O Hf Hf O O O O O O Hf Hf O O Hf O Hf O O Hf Hf O Hf Hf O O Hf O Hf O O Hf O O O O O O Hf O Hf O O Hf O O O Hf O Hf Hf O O Hf Hf O O O La O La O O O La O O Sn O Sn La O La O La O O", "tags": "111011001000011111000100110010101011101010011011010000000011000001111111212212121112222111212211112111111221122112221222212122221122111211222112111111111111111111111", "positions_angstrom": [[0.717, 5.62, 12.03], [10.204, 7.84, 12.828], [1.312, 0.663, 9.494], [2.556, 7.418, 8.908], [1.501, 4.603, 11.026], [8.389, 4.001, 12.501], [2.048, 0.667, 8.081], [3.734, 3.728, 6.148], [1.226, 9.627, 10.025], [0.396, 8.59, 7.864], [4.088, 7.032, 8.558], [5.14, 9.681, 7.029], [4.251, 5.845, 7.471], [2.334, 1.268, 10.59], [3.956, 9.635, 11.193], [8.526, 1.84, 11.125], [0.22, 7.307, 10.151], [9.793, 5.869, 15.772], [7.866, 5.01, 7.759], [4.957, 4.532, 6.832], [5.914, 10.472, 8.231], [10.376, 1.396, 9.343], [1.022, 4.642, 8.722], [4.654, 8.32, 7.768], [8.28, 10.448, 9.402], [6.385, 9.003, 10.434], [7.579, 8.41, 8.06], [7.849, 2.363, 8.498], [7.961, 2.429, 12.542], [9.134, 9.117, 5.987], [2.563, 3.784, 11.905], [1.551, 3.405, 7.81], [7.226, 4.292, 10.111], [1.189, 8.236, 9.212], [8.502, 1.584, 13.785], [10.144, 6.844, 11.603], [5.198, 7.63, 12.436], [7.139, 3.821, 8.578], [0.301, 3.408, 17.433], [9.204, 5.132, 5.616], [1.446, 2.76, 16.485], [6.347, 9.361, 5.954], [3.873, 10.435, 6.356], [2.287, 5.118, 9.677], [5.011, 8.373, 11.038], [7.524, 7.031, 5.873], [6.102, 5.211, 12.086], [0.196, 4.098, 10.036], [2.306, 0.413, 6.498], [2.0, -0.005, 12.944], [7.704, 5.474, 6.21], [7.001, 9.549, 9.054], [0.225, 5.644, 6.004], [2.143, 3.384, 6.268], [7.676, 8.526, 6.434], [5.615, 3.677, 8.049], [6.231, 4.824, 5.804], [2.024, 1.841, 5.764], [4.751, 7.074, 10.026], [3.411, 7.462, 14.402], [0.423, 7.21, 5.548], [0.58, 5.734, 7.597], [1.295, 9.807, 5.832], [1.266, 4.502, 5.439], [0.193, 8.676, 6.272], [5.415, 6.262, 13.29], [7.638, 5.016, 11.49], [8.764, 1.466, 9.575], [8.607, 6.287, 11.354], [3.888, 8.728, 15.261], [3.114, 8.438, 20.457], [3.036, 0.392, 11.806], [8.496, 6.814, 22.878], [1.449, 8.723, 18.353], [6.747, 9.566, 24.652], [4.999, 8.277, 24.272], [4.658, 8.246, 16.605], [1.501, 4.294, 22.689], [7.92, 9.483, 13.74], [3.25, 1.884, 24.711], [8.743, 5.313, 18.761], [7.352, 7.418, 17.43], [5.665, 1.81, 15.544], [8.503, 3.035, 24.277], [-0.252, 0.45, 23.178], [5.004, 4.285, 22.692], [-0.248, 1.884, 24.706], [3.432, 0.467, 20.95], [-0.409, 0.389, 20.928], [7.04, 10.18, 16.196], [8.497, 8.278, 24.271], [8.439, 9.325, 20.578], [3.244, 9.568, 24.646], [6.748, 7.126, 24.699], [5.428, 8.024, 19.258], [6.449, 6.425, 14.452], [5.28, 2.622, 19.329], [4.867, 10.567, 18.627], [6.748, 5.694, 23.172], [6.648, 0.386, 14.419], [7.614, 9.989, 18.833], [1.051, 1.285, 15.843], [3.461, 1.585, 19.163], [-0.297, 5.513, 21.139], [1.376, 9.43, 20.335], [3.246, 7.128, 24.698], [3.248, 4.323, 24.644], [1.522, 4.619, 20.652], [-0.352, 1.557, 19.314], [-0.256, 9.569, 24.643], [3.247, 5.697, 23.172], [6.23, 9.065, 17.681], [7.544, 7.592, 20.569], [6.752, 1.882, 24.713], [3.249, 0.45, 23.184], [-0.25, 4.324, 24.64], [4.845, 4.258, 20.45], [5.002, 9.536, 22.694], [1.499, 6.816, 22.874], [5.003, 3.032, 24.279], [1.501, 1.564, 22.89], [0.145, 3.197, 20.321], [4.998, 6.81, 22.882], [3.332, 5.577, 21.03], [1.496, 9.54, 22.688], [8.501, 4.289, 22.689], [1.501, 3.036, 24.274], [5.002, 1.561, 22.897], [0.796, 9.985, 16.959], [-0.218, 9.072, 15.54], [8.499, 1.564, 22.893], [6.75, 0.447, 23.185], [-0.259, 8.42, 20.404], [6.653, -0.031, 21.138], [4.198, 5.113, 13.538], [1.497, 8.28, 24.268], [6.828, 4.982, 20.821], [4.886, 9.545, 20.585], [-0.252, 5.699, 23.167], [6.753, 4.322, 24.647], [8.492, 9.539, 22.692], [8.789, 4.224, 20.542], [6.92, 6.43, 19.16], [-0.251, 7.128, 24.694], [5.139, 5.427, 18.878], [8.342, 2.527, 19.437], [8.311, 7.572, 15.212], [2.831, 2.338, 17.319], [-0.33, 10.178, 13.588], [1.268, 5.709, 19.053], [1.79, 6.2, 16.691], [1.958, 3.575, 15.178], [3.408, 1.279, 15.055], [6.328, 2.264, 12.682], [4.833, 9.835, 14.422], [4.475, 3.493, 12.513], [2.668, 9.693, 15.83], [0.02, 5.461, 17.548], [6.851, 1.665, 17.896], [9.754, 0.508, 17.683], [3.214, 7.05, 18.465], [3.957, 1.568, 12.571], [1.673, 5.89, 14.572], [1.554, 0.697, 19.055], [2.979, 3.217, 20.199]]}, "run_times": ["melt and quench of 2 cells with the learned potential PET-MAD, 64 runs (165 atoms): 2,073 to 5,273 s each on 4 vCPUs (AMD EPYC, Intel Xeon).", "r²SCAN relaxation, 128 runs (165 atoms): 131 to 2,076 s each on 16 vCPUs (AMD EPYC, Intel Xeon).", "HSE06 single point, 4 runs (165 atoms): 405 to 463 s each on 16 vCPUs (AMD EPYC)."]}